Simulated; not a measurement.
{"reaction": "BHF2 → BHF + F", "what": "Loss of F from difluoroborane as a radical, in the gas", "about": "Each species is calculated as one uncharged molecule in vacuum, in its lowest form found, whatever its form in a real solid, liquid or vapour. Molecules are chosen to fill series, and some have never been made.", "series": ["Loss of F from MHF2 as a radical, in the gas", "Loss of X from BHX2 as a radical, in the gas", "Loss of F from BF2Z as a radical, in the gas", "Loss of F from BFₙH₃₋ₙ as a radical, in the gas"], "method": {"program": "The DFT code, in Gaussian basis sets, with all electrons and scalar relativity (X2C).", "structures": "Shapes, conformers and spins were searched with the learned potential OrbMol-v2. The lowest few of each spin were then relaxed in PBE0-D3(BJ), which also gave the harmonic vibrations. That used x2c-TZVPPall on C and H, and the energies' basis on other atoms.", "energies": "Single points on those structures, each with a search for lower electronic states, in x2c-TZVPPall (quadruple zeta from K on) with added diffuse functions, and with no counterpoise correction. Open shells are unrestricted, and so is a singlet where that lowers it. Each species has the spin that is lowest in ωB97M-V, which is the main method. ωB97M(2) is a double hybrid.", "CCSD(T)": "On restricted Hartree–Fock orbitals, in x2c-TZVPPall, plus MP2's change on going to x2c-QZVPPall with added diffuse functions. Hf to Hg instead have cc-pwCVTZ-PP and cc-pwCVQZ-PP, with core potentials. The valence is correlated, with any shells just under it, and the rest is frozen. It isn't extrapolated to a complete basis.", "thermal_terms": "An ideal gas at 1 bar, of rigid rotors with PBE0-D3(BJ)'s unscaled harmonic vibrations. The entropy of modes under about 100 cm⁻¹ is damped by Grimme's formula. Only one conformer counts, so entropies and free energies of floppy molecules are rough. All the methods share these terms, and the spin–orbit shift.", "charges_and_bond_orders": "Intrinsic charges and spin populations come from the DFT code's own form of intrinsic atomic orbitals, and bond orders are Wiberg–Mayer indices in similar orbitals.", "spin_orbit_coupling": "Only degenerate radicals' first-order lowering is counted, from their PBE0 orbitals, or for a free atom from the DFT code's built-in PBE atom."}, "check_against_measurements": "This reaction counts as unchecked, as the check had too few cases like it. On 36 measured main-group bond enthalpies (nearly all to H, halogens or alkyls, and none of them to Ga or In), ωB97M-V is off by a mean of 10 kJ/mol (3.1%), and passes the marks that were set beforehand.", "check_of_the_search": "Of 139 random reactions that were searched again, with 2.5 times the effort and other random starts, 0 of 263 species and 2 of 32 saddles came out over 4 kJ/mol lower. The largest fall in a barrier was 41 kJ/mol (13%). The reaction enthalpies moved by a mean of 0.1 kJ/mol (0.04%). That leaves out 1 whose repeat hadn't ended.", "products_less_reactants": {"enthalpy_at_298_K_kJ_per_mol": {"ωB97M-V": 723.4, "PBE0-D3(BJ)": 702.9, "r²SCAN-D4": 705.0, "ωB97M(2)": 718.3, "CCSD(T)": 719.6}, "agreement": "The 5 values agree on its sign. They span 20 kJ/mol, or 3% of ωB97M-V's.", "its_parts_kJ_per_mol": {"ωB97M-V electronic energy": 737.1, "spin–orbit shift": -1.7, "PBE0-D3(BJ) zero-point energy": -17.9, "heating to 298 K": 5.9}, "PBE0-D3(BJ)_entropy_at_298_K_J_per_mol_K": 142, "ωB97M-V_Gibbs_energy_at_1_bar_kJ_per_mol": {"298 K": 681, "500 K": 652, "700 K": 622}, "D3(BJ)_dispersion's_part_of_PBE0's_value_kJ_per_mol": 0.8}, "the_broken_bond_in_PBE0-D3(BJ)": {"ligand": "F", "distances_Å": {"B–F": 1.313}, "bond_order": 1.01, "relaxed_force_constant_N_per_m": 703, "ligand's_intrinsic_charge_e": -0.35, "ligand's_Bader_charge_e": -0.83, "electronic_energy_to_part_the_unrelaxed_fragments_kJ_per_mol": 716, "their_relaxation_afterwards_kJ_per_mol": {"the rest": -1, "the ligand": 0}}, "ceilings_on_the_rate": {"method": "A rough ceiling, as no path was searched: the equilibrium constant, times the rate at which the two products would rejoin if every collision of hard spheres 5 Å across did so, and at most kT/h. A barrier to rejoining, a change of spin or the need to line up makes the real rate lower, perhaps by powers of ten. It's the forward rate alone, in the high-pressure limit, so a small molecule at a reactor's pressure can be far slower, and a surface far faster. The rates aren't checked against measurements, and an error of 10 kJ/mol changes one 8-fold at 300 °C. The methods share their entropies, whose error can be tenfold too, and isn't in the spread.", "200 °C": {"log10_of_the_rate_per_s": {"ωB97M-V": -62.3, "PBE0-D3(BJ)": -60.1, "r²SCAN-D4": -60.3, "ωB97M(2)": -61.8, "CCSD(T)": -61.9}, "spread_across_methods_in_powers_of_ten": 2.3, "in_ωB97M-V": {"set_by": "the products' parting", "ΔH_kJ_per_mol": 725, "log10_of_the_prefactor_of_exp(−ΔH/RT)_per_s": 17.8}}, "300 °C": {"log10_of_the_rate_per_s": {"ωB97M-V": -48.4, "PBE0-D3(BJ)": -46.5, "r²SCAN-D4": -46.7, "ωB97M(2)": -47.9, "CCSD(T)": -48.0}, "spread_across_methods_in_powers_of_ten": 1.9, "in_ωB97M-V": {"set_by": "the products' parting", "ΔH_kJ_per_mol": 726, "log10_of_the_prefactor_of_exp(−ΔH/RT)_per_s": 17.8}}, "400 °C": {"log10_of_the_rate_per_s": {"ωB97M-V": -38.6, "PBE0-D3(BJ)": -37.0, "r²SCAN-D4": -37.2, "ωB97M(2)": -38.2, "CCSD(T)": -38.3}, "spread_across_methods_in_powers_of_ten": 1.6, "in_ωB97M-V": {"set_by": "the products' parting", "ΔH_kJ_per_mol": 727, "log10_of_the_prefactor_of_exp(−ΔH/RT)_per_s": 17.8}}}, "species": [{"species": "BHF2", "name": "difluoroborane", "formula": "HBF2", "spin": "singlet", "starts_relaxed": {"by the learned potential": 16, "by DFT, until clearly higher": 3}, "in_PBE0-D3(BJ)": {"bonds_to_the_centre": [{"ligand": "H", "count": 1, "distances_Å": {"B–H": 1.19}, "bond_order": 0.95, "relaxed_force_constant_N_per_m": 394, "ligand's_intrinsic_charge_e": -0.02}, {"ligand": "F", "count": 2, "distances_Å": {"B–F": 1.313}, "bond_order": 1.01, "relaxed_force_constant_N_per_m": 703, "ligand's_intrinsic_charge_e": -0.35}], "angles_degrees": {"F–B–F": [118], "F–B–H": [121]}, "centre's_charge_e": {"intrinsic": 0.71, "Bader": 2.28}, "dipole_moment_D": 0.9, "highest_filled_level_eV": -10.88, "orbital_gap_eV": 10.4, "zero_point_energy_kJ_per_mol": 47.0, "entropy_at_298_K_J_per_mol_K": 245, "strongest_harmonic_infrared_bands_[cm⁻¹,km/mol]": [[538, 21], [924, 66], [1184, 118], [1438, 402], [2694, 94]], "atoms_Å": "B 0.000 0.000 0.000; H 0.320 -0.721 -0.891; F -0.022 1.303 -0.160; F -0.341 -0.484 1.172"}}, {"species": "BHF", "name": "fluorohydridoboron", "formula": "HBF", "spin": "doublet", "⟨S²⟩_in_ωB97M-V": 0.751, "starts_relaxed": {"by the learned potential": 8, "by DFT, until clearly higher": 3}, "in_PBE0-D3(BJ)": {"bonds_to_the_centre": [{"ligand": "H", "count": 1, "distances_Å": {"B–H": 1.206}, "bond_order": 0.97, "relaxed_force_constant_N_per_m": 348, "ligand's_intrinsic_charge_e": 0.01}, {"ligand": "F", "count": 1, "distances_Å": {"B–F": 1.301}, "bond_order": 1.15, "relaxed_force_constant_N_per_m": 738, "ligand's_intrinsic_charge_e": -0.3}], "angles_degrees": {"F–B–H": [121]}, "centre's_charge_e": {"intrinsic": 0.3, "Bader": 1.45}, "centre's_intrinsic_spin_population": 0.9, "dipole_moment_D": 0.61, "highest_filled_level_eV": -6.24, "orbital_gap_eV": 4.69, "zero_point_energy_kJ_per_mol": 29.1, "entropy_at_298_K_J_per_mol_K": 228, "strongest_harmonic_infrared_bands_[cm⁻¹,km/mol]": [[995, 40], [1344, 176], [2532, 98]], "atoms_Å": "B 0.000 0.000 0.000; H -1.146 -0.276 0.254; F 0.684 -0.700 -0.857"}}, {"species": "F", "name": "fluorine atom", "formula": "F", "smiles": "[F]", "spin": "doublet", "⟨S²⟩_in_ωB97M-V": 0.752}], "run_times": ["search over shapes, conformers and spins, with the learned potential OrbMol-v2, 2 runs (3 to 4 atoms): 8 to 13 s each on 4 vCPUs (AMD EPYC).", "PBE0-D3(BJ) relaxations and vibrations, in the DFT code, 3 runs (1 to 4 atoms): 4 to 28 s each on 4 vCPUs (AMD EPYC).", "single points in four functionals, with PBE0's charges and bond orders, in the DFT code, 3 runs (1 to 4 atoms): 3 to 24 s each on 4 vCPUs (AMD EPYC).", "CCSD(T) in a triple-zeta basis, and MP2 in a quadruple-zeta one, in the DFT code, 3 runs (1 to 4 atoms): 4 to 11 s each on 4 vCPUs (AMD EPYC).", "PBE0-D3(BJ) single points of the two unrelaxed fragments, in the DFT code (3 atoms): 5 s on 4 vCPUs (AMD EPYC)."]}